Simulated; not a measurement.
{"formula": "C48H26S2", "space_group": "C2", "property": "effective masses", "method": {"name": "r²SCAN+rVV10 without spin–orbit coupling or phonons, as the bare bands' conductivity masses, averaged over each edge's carriers at 300 K", "program": "The DFT code and BoltzTraP2 26.3.1", "known_error": "We have no test on crystals of molecules or on bands as narrow as its electrons', whose masses depend strongly on the functional, and whose real carriers often hop as small polarons."}, "notes": ["A carrier's mass is the harmonic mean over directions.", "The distance to the next band is the least at one k-point, among the states within 0.1 eV of the edge.", "Values are capped at 50 mₑ. A heavier mass is only rough, and the interpolation's noise can make it far too light.", "Coordinates of k are in the reciprocal axes of the conventional cell.", "The remaining notes are on the crystal's structure and ground state.", "In a crystal of molecules, the gap in r²SCAN+rVV10 was typically 35 to 45% narrower than by G₀W₀ in our tests."], "values": {"electron_mass_mₑ": 5.7, "electron_masses_by_direction_mₑ": {"along [101]": 2.1, "along b": 40, "at 5° from [10−1]": "over 50"}, "electron_density_of_states_mass_mₑ": 9.5, "effective_density_of_conduction_states_at_300_K_per_cm3": 7.4e+20, "conduction_bottom_at": "near k = (0.35, 0, −0.24)", "distance_to_the_next_conduction_band_eV": 0.04, "hole_mass_mₑ": 2.5, "hole_masses_by_direction_mₑ": {"at 2° from a": 1.6, "along b": 1.8, "at 2° from the normal to the ab plane": "over 50"}, "hole_density_of_states_mass_mₑ": 2.7, "effective_density_of_valence_states_at_300_K_per_cm3": 1.1e+20, "valence_top_at": "zone-boundary point k = (0, 1, 0)", "distance_to_the_next_valence_band_eV": 0.06}, "structure": {"cell": {"a": 12.089, "b": 12.427, "c": 11.379, "beta": 101.65}, "sites": [["C", "4c", 0.0017, 0, 0.2299], ["C", "4c", 0.0096, 0.3091, 0.3486], ["C", "4c", 0.0186, 0.9492, 0.3405], ["C", "4c", 0.039, 0.2528, 0.4571], ["C", "4c", 0.0396, 0.7108, 0.8586], ["C", "4c", 0.0573, 0.6002, 0.8633], ["C", "4c", 0.0852, 0.3131, 0.2676], ["C", "4c", 0.0969, 0.0447, 0.8375], ["C", "4c", 0.0961, 0.361, 0.6791], ["C", "4c", 0.1127, 0.7779, 0.9362], ["C", "4c", 0.1285, 0.9097, 0.3778], ["C", "4c", 0.145, 0.199, 0.4844], ["C", "4c", 0.1475, 0.5566, 0.9441], ["C", "4c", 0.1437, 0.5947, 0.463], ["C", "4c", 0.1789, 0.1393, 0.5913], ["C", "4c", 0.1739, 0.6518, 0.5681], ["C", "4c", 0.1816, 0.081, 0.901], ["C", "4c", 0.1877, 0.2629, 0.2943], ["C", "4c", 0.1914, 0.397, 0.6946], ["C", "4c", 0.197, 0.9293, 0.2957], ["C", "4c", 0.2034, 0.7354, 0.0169], ["C", "4c", 0.2206, 0.2047, 0.4027], ["C", "4c", 0.2184, 0.5884, 0.383], ["C", "4c", 0.2224, 0.624, 0.0213], ["H", "4c", 0.0009, 0.5474, 0.803], ["H", "4c", 0.0313, 0.7446, 0.2043], ["H", "4c", 0.0481, 0.9418, 0.6094], ["H", "4c", 0.0594, 0.3565, 0.1839], ["H", "4c", 0.0635, 0.5527, 0.4421], ["H", "4c", 0.0988, 0.8639, 0.9345], ["H", "4c", 0.1228, 0.135, 0.654], ["H", "4c", 0.1179, 0.6562, 0.6315], ["H", "4c", 0.1593, 0.8667, 0.4607], ["H", "4c", 0.1618, 0.4704, 0.9475], ["H", "4c", 0.1954, 0.5425, 0.3005], ["H", "4c", 0.2448, 0.266, 0.232], ["H", "4c", 0.2397, 0.2871, 0.9219], ["S", "4c", 0.1238, 0.9985, 0.1723]], "relaxed_in": "r²SCAN+rVV10", "starting_structure": "a measured one from the Crystallography Open Database"}, "ground_state": {"method": "r²SCAN+rVV10", "program": "dft", "energy_above_hull_meV_per_atom": 275, "magnetic_order": "none"}, "notes_on_the_results": {"notes": ["Electrons, whose edge lies at a point near k = (0.35, 0, −0.24): 2.08 mₑ along [101], 40.5 along b and 59 at 5° from [10−1], with a harmonic mean of 5.73. Their density-of-states mass, with all bands and valleys, is 9.50 mₑ. At the edge's own wavevector, the next band lies 0.26 eV higher. Among the states within 0.1 eV of the edge, that vertical distance falls to about 0.04 eV.", "Holes, whose edge lies at the zone-boundary point k = (0, 1, 0): 1.57 mₑ at 2° from a, 1.81 along b and 67 at 2° from the normal to the ab plane, with a harmonic mean of 2.50. Their density-of-states mass, with all bands and valleys, is 2.67 mₑ. At the edge's own wavevector, the next band lies 0.15 eV lower. Among the states within 0.1 eV of the edge, that vertical distance falls to about 0.06 eV."]}, "run_times": {"this_property": ["r²SCAN+rVV10 single point with band energies, 6 runs (76 atoms, 12 k-points): from 10 s (bands at 1 k-point) to 3.9 min (bands at 188 k-points) on 16 vCPUs, summing to 9.8 min.", "BoltzTraP2, band interpolation and Boltzmann transport (76 atoms, 4 bands, 442 irreducible k-points): 2 s on 4 vCPUs (Intel Xeon).", "Together these used 2.6 vCPU-hours."]}}